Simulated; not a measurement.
{"formula": "Na2AuH5", "space_group": "I4mm", "property": "relaxed structure and formation energy", "method": {"name": "r²SCAN", "program": "our DFT code", "known_error": "On compounds other than oxides and halides in our tests, it missed measured formation enthalpies by 0.06 eV per atom and volumes by 1.6% on average. Its competing phases and elements may have used any of our builds. Put on one zero, their energies agreed within 0.13 meV per atom in nine of ten, but about one magnetic run in fifty ended in another state."}, "notes": ["A learned potential took the relaxation's first steps, and DFT finished it. No distortion of lower symmetry was looked for, except any that an order of spins or orbitals brings, so the crystal may be unstable against one.", "The values with spin–orbit coupling rest on a further run, with no atom moved. All the others leave it out. In our tests on six compounds, our DFT code and VASP differed by 0.01 eV per atom on average in the coupling's effect on the formation energy.", "The hull is built from a list of measured and predicted phases of these elements, in the same method. Most of those were relaxed by a learned potential and then loosely by DFT, which in a few left the potential's cell as it was.", "In our tests the cohesive energies of 22 transition metals missed by 0.4 eV per atom on average, and a compound carries its elements' errors in proportion.", "The formation energy leaves out zero-point energy, which matters with so much hydrogen.", "A label such as H1 counts that element's sites, in the structure's order.", "The formation energy is relative to bcc Na, fcc Au and H₂ molecules.", "Our list of phases has no other structure of this formula, so none was compared.", "The gap in r²SCAN is typically 20 to 30% too narrow, by our tests."], "values": {"formation_energy_eV_per_atom": -0.152, "energy_above_hull_meV_per_atom": 39, "cohesive_energy_eV_per_atom": 2.31, "band_gap_eV": 1.18, "gap_is_direct": false, "least_direct_gap_eV": 2.15, "density_g_per_cm3": 4.15, "volume_Å3_per_atom": 12.41, "magnetic_order": "none", "formation_energy_with_spin_orbit_eV_per_atom": -0.169, "band_gap_with_spin_orbit_eV": 1.2, "least_direct_gap_with_spin_orbit_eV": 2.16, "dimensions_of_bonding": 3, "is_polar": true, "nearest_neighbours_Å": {"Au–H": 1.63, "Na–H": 2.53}, "neighbours": {"Na": "10 H (2 at 2.53, 4 at 2.54 and 4 at 2.75 Å)", "Au": "5 H (4 at 1.63 and 1 at 1.85 Å)", "H1": "1 Au at 1.85 Å and 4 Na at 2.53 Å", "H2": "1 Au at 1.63 Å and 4 Na (2 at 2.54 and 2 at 2.75 Å)"}, "shortest_distances_of_other_pairs_Å": {"Na–Au": 3.18, "Na–Na": 3.58}, "lowest_mixture_of_other_formulas": [{"formula": "NaAuH2", "space_group": "P2_1/m", "share_of_atoms": 0.5, "formation_energy_eV_per_atom": -0.238, "structure_is_from": "Alexandria"}, {"formula": "NaH", "space_group": "Fm-3m", "share_of_atoms": 0.25, "formation_energy_eV_per_atom": -0.288, "structure_is_from": "the Materials Project"}, {"formula": "H2", "share_of_atoms": 0.25}], "energy_above_that_mixture_meV_per_atom": 39}, "structure": {"cell": {"a": 5.056, "c": 7.77}, "sites": [["Na", "4b", 0, 0.5, 0], ["Au", "2a", 0, 0, 0.2483], ["H", "2a", 0, 0, 0.0098], ["H", "8c", 0.2275, 0.2275, 0.2684]], "relaxed_in": "r²SCAN", "before_relaxation": {"source": "a calculated one from the Alexandria database", "space_group": "I4mm", "cell": {"a": 5.042, "c": 7.734}, "sites": [["Na", "4b", 0, 0.5, 0], ["Au", "2a", 0, 0, 0.2464], ["H", "2a", 0, 0, 0.0043], ["H", "8c", 0.2311, 0.2311, 0.2679]]}}, "notes_on_the_results": {"notes": ["Through its 10 H, Na shares faces with 6 Na and 2 Au, edges with 2 Au, and corners with 10 Na. Through its 5 H, Au shares faces with 4 Na, and edges with 4 Na.", "No moments survive from a start with parallel spins.", "The band gap is indirect, from Γ to the zone-boundary point k = (0.5, 0.5, 0). The least direct gap lies at the zone-boundary point k = (0.5, 0.5, 0). Here k is in the reciprocal axes of the conventional cell."]}, "run_times": {"relaxation_and_ground_state": ["The learned potential PET-MAD, first guess at the structure, which DFT may not use (8 atoms): 8 s on 4 vCPUs (Intel Xeon).", "Our DFT code, r²SCAN single point, 3 runs (8 atoms): from 6 s (75 k-points) to 13 s (432 k-points) on 4 vCPUs (Intel Xeon), summing to 29 s.", "Our DFT code, r²SCAN relaxation (8 atoms, 5×5×5 k-mesh, 7 steps): 13 s on 4 vCPUs (Intel Xeon).", "Our DFT code, r²SCAN single point with band energies, 2 runs (8 atoms, 5×5×5 k-mesh): 8 s (bands at 7 k-points) and 11 s (bands at 59 k-points) on 4 vCPUs (Intel Xeon).", "Our DFT code, r²SCAN+SOC single point with band energies (8 atoms, 75 k-points, bands at 10 k-points): 16 s on 4 vCPUs (Intel Xeon).", "Together these used 5.7 vCPU-minutes."]}}